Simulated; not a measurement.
{"formula": "TaO(PO4)", "space_group": "Pnma", "property": "core-level binding energy in X-ray photoemission", "of": {"line": "Ta 4f7/2"}, "method": {"name": "HSE06 without the valence electrons' spin–orbit coupling, with a core electron taken out of one atom in a supercell of 56 atoms, and the valence electrons relaxed (ΔSCF)", "program": "dft", "known_error": "In our tests without moments, this calculation in HSE06 put 15 measured lines of elements past Ti too low by 0.4 to 2.8 eV, so only differences between one element's crystals should be set against measurements."}, "notes": ["The hole leaves the supercell charged. The DFT code adds 0.62 eV for its periodic images, with the electrons' permittivity of 3.3 to 3.6 that it gives in r²SCAN.", "Counted from the valence band's top, an energy tells as much of that top as of the atom's charge, and a spectrum that is counted from the Fermi level would lie higher.", "By the DFT code's own estimate, its PAW data for the atom with the hole could move these energies by up to 0.25 eV.", "The energies are the calculation's own, with no measured line to set their scale. In the supercell, the DFT code's search for a lower state of the electrons was off. Satellites, vibrations and surfaces are left out.", "The remaining notes are on the crystal's structure and ground state.", "In a wide-gap oxide of Ti, V, Nb, Ta, Mo or W, the gap in r²SCAN is typically 0 to 15% below the measured edge of absorption, by our tests."], "structure": {"cell": {"a": 11.329, "b": 5.366, "c": 6.721}, "sites": [["Ta", "4c", 0.0625, 0.25, 0.1684], ["P", "4c", 0.346, 0.25, 0.9724], ["O", "4a", 0, 0, 0], ["O", "4c", 0.215, 0.25, 0.0295], ["O", "4c", 0.4186, 0.25, 0.1647], ["O", "8d", 0.1278, 0.5155, 0.3533]], "relaxed_in": "r²SCAN", "starting_structure": "a calculated one from the Materials Project"}, "values": {"binding_energy_from_the_valence_band_top_eV": 23.46, "counted_from": "the valence band's top"}, "ground_state": {"method": "r²SCAN", "program": "dft", "energy_above_hull_meV_per_atom": 0, "magnetic_order": "none"}, "notes_on_the_results": {"notes": ["The same calculation in plain r²SCAN gives 24.54 eV. Part of that difference is the core's own, and alike in all of the element's crystals.", "The remaining notes are on the crystal's structure and ground state.", "The crystal's relaxation began in space group P2_1/m with 28 atoms in the primitive cell, and ended within 0.03 Å of the higher symmetry of space group Pnma."]}, "run_times": {"this_property": ["HSE06 single point (28 atoms, 18 k-points): 58 s on 16 vCPUs (Intel Xeon).", "r²SCAN DFPT permittivity and Born charges with their ground state (28 atoms, 24 k-points, 192-point k-mesh for the field's response in a reduced basis): 5.1 min on 16 vCPUs (AMD EPYC).", "pydefect, image-charge correction: 2 s on 4 vCPUs (Intel Xeon).", "HSE06 ΔSCF core-level binding energy from a ground state and a spin-polarised core-hole run (56 atoms, 9 k-points): 18 min on 16 vCPUs (Intel Xeon).", "r²SCAN single point (28 atoms, 18 k-points): 15 s on 4 vCPUs (Intel Xeon).", "r²SCAN ΔSCF core-level binding energy from a ground state and a spin-polarised core-hole run (56 atoms, 9 k-points): 33 s on 16 vCPUs (AMD EPYC).", "Together these used 6.5 vCPU-hours."]}}